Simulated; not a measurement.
{"formula": "YAu6Ga2", "space_group": "C2/m", "property": "orbital make-up of the electronic states", "method": {"name": "r²SCAN, with Löwdin's projections of the states", "program": "our DFT code", "known_error": "In our tests on 61 crystals, our DFT code and VASP agreed within 0.05 eV on a centre and 1 point on a share nine times in ten, but another choice of orbitals often changes a share by 10 to 60% of itself, and typically moves a centre by 0.1 eV, or by 0.3 for an early metal's d and 0.7 for a metal's p."}, "notes": ["Our DFT code projects the states on free atoms' orbitals, made orthogonal by Löwdin's method, and our own script averages over energy, so counts and shares are approximate.", "A shell's centre is the mean energy of the middle 80% of its filled states, over all its element's atoms, and its marks are the means around their 10% and 90% points. Its count includes its share of the bonds, so a formally empty shell has one too.", "Energies are from the Fermi level, and states are counted down to −12 eV, or −17 for Y 4d, Ga 4s and Ga 4p. A shell may have gaps between its marks, so its centre is a mean and needn't be a level. Weight in a distant band can pull a mark far out, and the centre too.", "Densities of states are of both spins, and are converged to about 5%, except beside narrow peaks and in dips. Those at the Fermi level are averaged over about 0.1 eV, so beside a steep edge they take in its tail.", "The rest of the states lies in shells that aren't named, such as most elements' outer s, or in no orbital, as between the atoms. Most metals' empty p shells aren't projected on, so their neighbours' counts and shares take in part of that weight.", "The d shell of Y is wide enough to take in part of the neighbours' states, so its weight in the filled states and at the Fermi level can be too high.", "These states are calculated without spin–orbit coupling, which would split Au 5d."], "structure": {"cell": {"a": 10.017, "b": 6.341, "c": 5.469, "beta": 96.22}, "sites": [["Y", "2a", 0, 0, 0], ["Au", "4h", 0, 0.2294, 0.5], ["Au", "8j", 0.2296, 0.2693, 0.2484], ["Ga", "4i", 0.4077, 0, 0.1388]], "relaxed_in": "r²SCAN", "starting_structure": "a calculated one from the Alexandria database"}, "values": {"filled_shells": {"Y 4d": {"electrons_per_atom": 2.1, "centre_eV": -3.24, "lower_mark_eV": -6.8, "upper_mark_eV": -0.4}, "Au 5d": {"electrons_per_atom": 9.7, "centre_eV": -4.8, "lower_mark_eV": -6.4, "upper_mark_eV": -3.1}, "Ga 4s": {"electrons_per_atom": 1.3, "centre_eV": -6.91, "lower_mark_eV": -9.7, "upper_mark_eV": -1.2}, "Ga 4p": {"electrons_per_atom": 2.4, "centre_eV": -4.15, "lower_mark_eV": -7.6, "upper_mark_eV": -0.7}}, "states_at_the_fermi_level_per_eV_per_atom": 0.34, "mean_states_per_eV_per_atom_in_ranges_from_the_fermi_level": {"−1.5 to 0 eV": 0.31, "−0.3 to 0 eV": 0.33, "0 to 0.3 eV": 0.38, "0 to 1.5 eV": 0.38}, "shares_at_the_fermi_level_percent": {"Ga 4p": 25, "Y 4d": 19, "Au 5d": 17, "Ga 4s": 6, "the rest": 33}, "states_at_the_fermi_level_per_eV_per_atom_of_its_element": {"Y 4d": 0.59, "Au 5d": 0.085, "Ga 4s": 0.095, "Ga 4p": 0.39}}, "ground_state": {"method": "r²SCAN", "program": "our DFT code", "energy_above_hull_meV_per_atom": 84, "magnetic_order": "none"}, "notes_on_the_results": {"notes": ["Within 1.5 eV of the Fermi level the density of states, per eV and atom and averaged over about 0.1 eV, is highest (0.44) at +1.40 eV. Within 1.5 eV of the Fermi level it is lowest (0.23) at −1.40 eV."]}, "run_times": {"this_property": ["Our DFT code, r²SCAN single point with density of states (9 atoms, 7×7×7 k-mesh, 12×12×12 k-mesh for the density of states): 39 s on 16 vCPUs (AMD EPYC)."]}}